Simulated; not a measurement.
{"formula": "K2CoI4", "space_group": "P2_1/m", "property": "Bader charges", "method": {"name": "r²SCAN+U+rVV10 (U = 2.3 eV on Co), with Bader's analysis of the density", "program": "our DFT code", "known_error": "In our tests on over 100 crystals, our DFT code's and VASP's mean charges of an element differed by 0.01 e in the median, and by about 0.3 e at most, in perchlorates, where our DFT code's match a calculation with all the electrons."}, "notes": ["A Bader charge is not an oxidation state: in a salt it's usually smaller, and in an alloy it also counts how the atoms share the space.", "Our own script averages the atoms' charges, and gives any maximum of the density on a bond between two like atoms of a non-metal or metalloid to those atoms.", "The values leave out spin–orbit coupling.", "The remaining notes are on the crystal's structure and ground state.", "In our tests on five chlorides and bromides, the gap in r²SCAN with a U was up to 1.5 eV too narrow.", "With spin–orbit coupling a gap in r²SCAN+U+rVV10 is usually too narrow, so it needn't be nearer the real one than the gap without.", "r²SCAN+U+rVV10 can choose the wrong magnetic order, or give one to a crystal that really has none."], "caution": "The crystal's structure or ground state is in some doubt; see the notes after the results.", "values": {"mean_charges_e": {"K": 0.84, "Co": 0.88, "I": -0.64}, "mean_basin_volumes_Å3": {"K": 23.2, "Co": 15.2, "I": 54.2}}, "structure": {"cell": {"a": 7.754, "b": 7.987, "c": 9.463, "beta": 108.01}, "sites": [["K", "2e", 0.2246, 0.25, 0.0544], ["K", "2e", 0.2591, 0.25, 0.5669], ["Co", "2e", 0.7804, 0.25, 0.1994], ["I", "2e", 0.5863, 0.25, 0.3808], ["I", "2e", 0.5963, 0.25, 0.9171], ["I", "4f", -0.0031, 0.0036, 0.7413]], "relaxed_in": "r²SCAN+U+rVV10 (U = 2.3 eV on Co)", "starting_structure": "a calculated one from the Materials Project"}, "ground_state": {"method": "r²SCAN+U+rVV10", "program": "our DFT code", "energy_above_hull_meV_per_atom": 0, "magnetic_order": "antiferromagnetic"}, "notes_on_the_results": {"notes": ["The remaining notes are on the crystal's structure and ground state.", "The ground state's band edges weren't searched for again with spin–orbit coupling, so its gap with that may be too wide."]}, "run_times": {"this_property": ["Our DFT code, r²SCAN+U+rVV10 single point with Bader charges (28 atoms, 36 k-points, spin-polarised): 2.8 min on 16 vCPUs (Intel Xeon)."]}}